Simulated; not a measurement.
{"formula": "Fe3Te4", "space_group": "R-3", "property": "magnetocrystalline anisotropy and orbital moments", "method": {"name": "r²SCAN with spin–orbit coupling, in the projected form, by second variation, summed by tetrahedra, without the spins' canting", "program": "dft", "known_error": "On 20 ferromagnetic metals in our tests, given their measured structures and orders, it had the measured easy direction for 16 and the anisotropy constant within a factor of two for 10, but another order can reverse its sign. r²SCAN has no unique form for spins that can tilt. On 60 random magnets with small cells, in the DFT code but with smearing, older PAW data and coarser k-meshes, the spin–orbit part in its multicollinear form, which we trust less, differed from the projected form's by a median of 21%, and had the other sign for 6."}, "notes": ["The anisotropy field is 2K/M, the magnetic hardness is √(K/μ₀M²), and the bound on the energy product is for a coercivity as large as that field.", "The anisotropy is for 0 K, and includes the dipolar energy. We haven't tested the orbital moments against measurements.", "An element's sites are numbered as they come in the structure.", "The remaining notes are on the crystal's structure and ground state.", "r²SCAN can give a metal moments that are too large, or that the real one lacks, and can choose the wrong order."], "structure": {"cell": {"a": 10.032, "c": 11.253}, "sites": [["Fe", "18f", 0.0079, 0.1465, 0.3955], ["Te", "6c", 0, 0, 0.2019], ["Te", "18f", 0.0155, 0.3687, 0.2494]], "relaxed_in": "r²SCAN", "starting_structure": "a calculated one from the Open Quantum Materials Database"}, "values": {"anisotropy_constant_MJ_per_m3": 0.29, "anisotropy_energy_meV_per_magnetic_atom": 0.099, "easy_axis": "c", "direction_is_clear_of_the_k_point_error": true, "anisotropy_field_T": 1.4, "magnetic_hardness_parameter": 1.18, "bound_on_the_energy_product_kJ_per_m3": 52, "spin_magnetisation_T": 0.51, "orbital_moments_μB": {"spins along c": {"Fe": 0.076, "Te1": 0.045, "Te2": 0.025}, "spins along a": {"Fe": 0.1, "Te1": 0.021, "Te2": 0.037}}}, "ground_state": {"method": "r²SCAN", "program": "dft", "energy_above_hull_meV_per_atom": 74, "magnetic_order": "ferromagnetic"}, "notes_on_the_results": {"notes": ["Spin–orbit coupling is added to the collinear state by second variation. In r²SCAN the spin moments within atomic spheres are Fe 2.69, Te1 −0.10, Te2 −0.14 μB.", "The easy axis is c. Spins at right angles to it, along a, cost 0.099 meV per magnetic atom more, so K = 0.292 MJ/m³, to within about 0.065 from the k-points and how they are summed.", "In meV per magnetic atom, the energy along a less that along c is made of +0.080 from spin–orbit coupling in second variation with smearing, +0.026 from removing the smearing and −0.006 from the dipolar fields between the atoms (without a sample's shape). Half the change in each element's spin–orbit energy is Fe −0.202, Te +0.146. That splits what two elements cause together equally between them, and would add up to the first part if second order were exact. Here the shares add up to −0.055, which is far from it, so they are at best a rough guide to which element causes the anisotropy.", "Orbital moments are means over a site's atoms, projected on orthogonalised (Löwdin) atomic orbitals, in second variation, and positive where parallel to the atom's spin.", "The dipolar part is summed over the spin density of the run without spin–orbit coupling. It leaves out each atom's field on itself, taking an atom to be all the points that lie nearest to it.", "In its projected form, r²SCAN sees the spin density only along the direction that is being tested, so a tilt of the spins away from that direction has no exchange field. Symmetry lets the spins cant when they lie along some of these directions. The projected form leaves out the energy of that canting, which can exceed the whole anisotropy, and reverse its sign.", "By the DFT code's own check, second variation's spin–orbit part may be off even in sign, through terms of higher order in the coupling or too coarse a k-mesh.", "The finest k-mesh has 3,456 points. The directions' energies are summed on it by tetrahedra, which have no smearing but converge more slowly with the k-mesh. The density, the spin and orbital moments and the elements' shares have a Gaussian smearing of 0.1 eV. The PAW data and the cutoff, of 561 eV, are the defaults of the DFT code."]}, "run_times": {"this_property": ["r²SCAN single point (14 atoms, 128 k-points, spin-polarised): 46 s on 8 vCPUs (Intel Xeon).", "NumPy and SciPy, dipolar sum over the spin density: 14 s on 8 vCPUs (Intel Xeon).", "r²SCAN single point with force-theorem magnetic anisotropy, continued from the converged state, 2 runs (14 atoms, 128 k-points, spin-polarised): 7.3 min (1,024-point k-mesh for the non-self-consistent bands) and 18 min (3,456-point k-mesh for the non-self-consistent bands) on 8 vCPUs (Intel Xeon).", "Together these used 3.5 vCPU-hours."]}}